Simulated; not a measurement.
{"formula": "BiScO3", "space_group": "R-3", "property": "effective masses", "method": {"name": "r²SCAN without spin–orbit coupling or phonons, as the bare bands' conductivity masses, averaged over each edge's carriers at 300 K", "program": "The DFT code and BoltzTraP2 26.3.1", "known_error": "Without spin–orbit coupling, masses in compounds of Tl, Pb, Bi, Po or At can be far off, and in our tests on two lead chalcogenides were about four times the measured ones or more."}, "notes": ["A carrier's mass is the harmonic mean over directions.", "The distance to the next band is the least at one k-point, among the states within 0.1 eV of the edge.", "Spin–orbit coupling on its heavy atoms can change the masses markedly.", "Coordinates of k are in the reciprocal axes of the conventional cell.", "The remaining notes are on the crystal's structure and ground state.", "With spin–orbit coupling a gap in r²SCAN is usually too narrow, so it needn't be nearer the real one than the gap without."], "values": {"electron_mass_mₑ": 0.87, "electron_masses_by_direction_mₑ": {"in the ab plane": 2.3, "along c": 0.39}, "electron_density_of_states_mass_mₑ": 1.3, "effective_density_of_conduction_states_at_300_K_per_cm3": 3.8e+19, "conduction_bottom_at": "zone-boundary point k = (0, 0, 1.5)", "distance_to_the_next_conduction_band_eV": 1.53, "hole_mass_mₑ": 1.7, "hole_masses_by_direction_mₑ": {"in the ab plane": 2.1, "along c": 1.2}, "hole_density_of_states_mass_mₑ": 1.6, "effective_density_of_valence_states_at_300_K_per_cm3": 5.1e+19, "valence_top_at": "zone-boundary point k = (0, 0, 1.5)", "distance_to_the_next_valence_band_eV": 0.17}, "structure": {"cell": {"a": 5.714, "c": 14.603}, "sites": [["Bi", "6c", 0, 0, 0.1378], ["Sc", "6c", 0, 0, 0.3538], ["O", "18f", 0.0296, 0.4152, 0.9178]], "relaxed_in": "r²SCAN", "starting_structure": "a calculated one from the Alexandria database"}, "ground_state": {"method": "r²SCAN", "program": "dft", "energy_above_hull_meV_per_atom": 93, "magnetic_order": "none"}, "notes_on_the_results": {"notes": ["The remaining notes are on the crystal's structure and ground state.", "Another structure of this formula, one from the Materials Project in space group C2/c, lies 68 meV per atom below the crystal.", "Without spin–orbit coupling, a wide gap in r²SCAN of an oxide of Bi is typically within about 10% of the measured edge of absorption."]}, "run_times": {"this_property": ["r²SCAN single point with band energies, 2 runs (10 atoms, 4×4×4 k-mesh): 8 s (bands at 76 k-points) and 10 s (bands at 60 k-points) on 4 vCPUs (AMD EPYC).", "r²SCAN single point with band energies, 4 runs (10 atoms, 4×4×4 k-mesh): from 6 s (bands at 248 k-points) to 10 s (bands at 320 k-points) on 16 vCPUs (AMD EPYC), summing to 31 s.", "BoltzTraP2, band interpolation and Boltzmann transport (10 atoms, 3 bands, 599 irreducible k-points): 34 s on 4 vCPUs (AMD EPYC).", "Together these used 12 vCPU-minutes."]}}